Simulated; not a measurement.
{"formula": "CsRb2MoF6", "space_group": "P2_1/c", "property": "band gap", "method": {"name": "HSE06, without phonons or spin–orbit coupling", "program": "dft", "known_error": "In our one test on a magnet of a 4d or 5d metal HSE06's gap was about 2 eV wider than the measured one, and in 44 magnetic insulators of 3d metals it missed by 0.7 eV on average."}, "notes": ["The least direct gap is taken within one spin.", "Excitations within a partly filled d shell can absorb light far below this gap.", "An atomic sphere holds only a third to three quarters of a 4d or 5d ion's spin.", "Coordinates of k are in the reciprocal axes of the conventional cell.", "The remaining notes are on the crystal's structure and ground state.", "The gap in r²SCAN+U may be too narrow, but a U on Mo or W can also open a gap in a crystal that is really a metal.", "r²SCAN+U can choose the wrong magnetic order, or give one to a crystal that really has none."], "caution": "The crystal's structure or ground state is in some doubt; see the notes after the results.", "values": {"band_gap_eV": 3.85, "gap_type": "indirect", "valence_top_at": "zone-boundary point k = (0.5, 0, 0)", "conduction_bottom_at": "Γ", "least_direct_gap_eV": 3.88, "least_direct_gap_at": "Γ", "sizes_of_the_largest_moments_within_atomic_spheres_μB": {"Mo": 1.76}}, "structure": {"cell": {"a": 6.509, "b": 6.944, "c": 11.154, "beta": 124.31}, "sites": [["Cs", "2a", 0, 0, 0], ["Rb", "4e", 0.2234, 0.0479, 0.7398], ["Mo", "2d", 0.5, 0, 0.5], ["F", "4e", 0.2014, 0.1598, 0.4635], ["F", "4e", 0.2647, 0.7379, 0.9134], ["F", "4e", 0.4137, 0.0794, 0.2974]], "relaxed_in": "r²SCAN+U (U = 2.7 eV on Mo)", "starting_structure": "a calculated one from the Alexandria database"}, "ground_state": {"method": "r²SCAN+U", "program": "dft", "energy_above_hull_meV_per_atom": 25, "band_gap_eV": 3.88, "magnetic_order": "ferromagnetic", "kind_of_order_is_decided_in_this_method": false}, "notes_on_the_results": {"notes": ["Both edges belong to the majority spin.", "The remaining notes are on the crystal's structure and ground state.", "The magnetic order is undecided, since the lowest states are too close to rank with confidence.", "The gap depends on the order: in r²SCAN+U and on the same k-points, another state, with opposed spins and no net moment, has a gap that is 0.08 eV wider."]}, "run_times": {"this_property": ["HSE06 single point with band energies (20 atoms, 18 k-points, bands at 6 k-points, spin-polarised): 61 s on 16 vCPUs (Intel Xeon).", "PBEsol+U single point (20 atoms, 8 k-points, spin-polarised): 10 s on 4 vCPUs (Intel Xeon).", "HSE06 single point (20 atoms, 18 k-points, spin-polarised): 40 s on 16 vCPUs (Intel Xeon).", "Together these used 28 vCPU-minutes."]}}